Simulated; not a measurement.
{"formula": "CaYTi2O6", "space_group": "Pc", "property": "a calculation that gave no result", "of": {"calculation": "magnetocrystalline anisotropy", "settings": {"functional": "r2SCAN", "self-consistent": false}}, "method": {"name": "magnetocrystalline anisotropy, for the crystal as relaxed in r²SCAN+U (U = 1.4 eV on Ti)", "program": "dft"}, "notes": ["The remaining notes are on the crystal's structure and ground state.", "r²SCAN+U can choose the wrong magnetic order, or give one to a crystal that really has none.", "A U can give moments to a compound with one d electron that really has none, as it does the metal SrVO₃, and VO₂, whose ions really pair.", "With a U, an order of the d orbitals can distort a crystal far more than it really does."], "structure": {"cell": {"a": 5.351, "b": 5.531, "c": 9.344, "beta": 124.41}, "sites": [["Ca", "2a", 0, 0.1986, 0], ["Y", "2a", 0.4732, 0.3139, 0.4991], ["Ti", "2a", 0.2382, 0.2454, 0.7498], ["Ti", "2a", 0.7368, 0.2457, 0.2486], ["O", "2a", 0.1107, 0.0489, 0.3051], ["O", "2a", 0.3872, 0.4652, 0.1973], ["O", "2a", 0.4917, 0.0532, 0.6948], ["O", "2a", 0.5712, 0.2847, 0.9922], ["O", "2a", 0.8877, 0.2179, 0.506], ["O", "2a", 0.9934, 0.4589, 0.7978]], "relaxed_in": "r²SCAN+U (U = 1.4 eV on Ti)", "starting_structure": "a calculated one from the Materials Project"}, "ground_state": {"method": "r²SCAN+U", "program": "dft", "energy_above_hull_meV_per_atom": 1, "magnetic_order": "ferromagnetic"}, "notes_on_the_results": {"notes": ["The anisotropy is not settled, since r²SCAN loses the gap that the crystal has in its ground state; and since the spins' response to spin–orbit coupling could not be solved in second variation. The finest k-mesh has 192 points, with a smearing of 0.1 eV.", "The remaining notes are on the crystal's structure and ground state.", "The crystal's relaxation began in space group Pmn2_1 with 20 atoms in the primitive cell, and didn't keep that symmetry."]}, "run_times": {"this_calculation": ["r²SCAN single point with force-theorem magnetic anisotropy, stopped by an error (20 atoms, 64 k-points, spin-polarised): 93 s on 16 vCPUs (Intel Xeon).", "r²SCAN single point, 2 runs (20 atoms, spin-polarised): 32 s (64 k-points) and 80 s (192 k-points) on 16 vCPUs (AMD EPYC).", "pymatgen, Ewald sums of magnetic dipoles: 1 s on 4 vCPUs (AMD EPYC).", "Together these used 55 vCPU-minutes."]}}